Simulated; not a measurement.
{"formula": "In2GaPuI6", "space_group": "R3", "property": "refractive index and optical absorption", "method": {"name": "r²SCAN+rVV10 by independent particles, moved to HSE06's gap, without excitons, local fields, phonons or spin–orbit coupling", "program": "dft", "known_error": "We have no test on magnets, and in our tests on 54 other crystals with direct gaps over 1.2 eV, it missed the refractive index measured below the gap by 3% on average."}, "notes": ["Spin–orbit coupling, which is left out, splits a partly filled f shell, and may change the gap and this spectrum markedly.", "The onsets share the error of HSE06's gap. We have no test on such magnets, and in our tests on four magnetic dioxides of actinides HSE06 missed the measured gap by 0.3 eV on average.", "The remaining notes are on the crystal's structure and ground state.", "A partly filled 5f shell has several states in r²SCAN, and a calculation can end in one that is up to 0.1 eV per atom above the lowest, with another gap and another ranking of the magnetic orders.", "r²SCAN puts the filled 5f levels of plutonium too high and the empty ones too low, so the real gap may be much wider than r²SCAN's, as it was by 1.5 to 2 eV in our tests of three dioxides.", "r²SCAN+rVV10 can choose the wrong magnetic order, or give one to a crystal that really has none."], "caution": "Some of these results are doubtful; see the notes after them.", "structure": {"cell": {"a": 8.482, "c": 20.75}, "sites": [["In", "3a", 0, 0, 0], ["In", "3a", 0, 0, 0.4879], ["Ga", "3a", 0, 0, 0.2031], ["Pu", "3a", 0, 0, 0.6969], ["I", "9b", 0.0001, 0.3951, 0.4429], ["I", "9b", 0.06, 0.6993, 0.273]], "relaxed_in": "r²SCAN+rVV10", "starting_structure": "a calculated one from the Alexandria database"}, "values": {"refractive_index_at_long_wavelengths": 2.23, "electronic_permittivity": 4.98, "refractive_index_at_589_nm": 2.46, "refractive_index_at_589_nm_by_polarisation": {"across c": 2.5, "along c": 2.39}, "birefringence_at_long_wavelengths": 0.068, "birefringence_at_589_nm": 0.125, "abbe_number": null, "onset_of_direct_absorption_at_1_per_μm_eV": 2.11, "onset_above_band_gap_eV": 0.16, "onset_of_direct_absorption_at_10_per_μm_eV": 3.93, "direct_absorption_at_589_nm_per_μm": 0.92, "efficiency_of_an_ideal_solar_cell_0.5_μm_thick_by_direct_absorption_percent": 17.1}, "ground_state": {"method": "r²SCAN+rVV10", "program": "dft", "energy_above_hull_meV_per_atom": 79, "magnetic_order": "antiferromagnetic", "kind_of_order_is_decided_in_this_method": false}, "notes_on_the_results": {"notes": ["Every transition is moved up by 1.11 eV, which makes the least direct gap 2.03 eV, as in HSE06. The band gap in HSE06 is 1.95 eV, and without phonons nothing is absorbed between the two.", "The transition across r²SCAN+rVV10's least direct gap is forbidden or nearly so: its Kane energy 2|p|²/m is under 0.01 eV. The first transition at that point whose mean Kane energy is 1 eV or more lies 2.15 eV higher.", "The polarisations' onsets lie close together: their spread, from where one reaches 1 per μm to where all do, is 0.06 eV.", "Up to 9 eV, the mean ε₂, smoothed by 0.1 eV, has peaks of 0.66 at 2.4 eV and 9.8 at 6.0 eV.", "Light of 589 nm lies above the direct gap, so the index there is the real part of a complex one, which we haven't tested and which can change fast with the wavelength. The mean index rises by 0.0453 from 656 to 486 nm, for an Abbe number of 32.2, which doesn't count, since the crystal absorbs at or near those wavelengths.", "Sunlight (AM1.5G) offers 15.7 mA/cm² above the band gap of 1.95 eV, of which a film 500 nm thick on a mirror, with no reflection at its front, absorbs 11.3 by direct transitions. With only the radiative loss of a perfect absorber with that gap, a film's efficiency would be 17.1%. That is as uncertain as the absorption near the edge.", "The shift exceeds the gap that it corrects, so the strength of the absorption near the edge is uncertain. Where that absorption is strong, the index is uncertain too, even at long wavelengths. In a magnet one shift for all transitions is crude, and those within an ion's own shell, which colour many such crystals, are missing. Its magnetic order, with its orbitals, has less symmetry than the given structure, and so adds to any difference between polarisations. Domains, or warmth, would average that part out. With Pu, spin–orbit coupling could lower the edge by anything from almost nothing to about 1.2 eV, and no value from this spectrum is corrected for that. If p, d or f levels of Pu and I form a band edge, spin–orbit coupling mixes them, which can brighten a weak or forbidden transition, though not one that parity forbids. r²SCAN+rVV10 misplaces the f levels of Pu, so the transitions from or to them are unreliable.", "The order of its spins splits polarisations that the given structure makes alike, so the spread of the onsets is unsure, and the birefringence may owe something to that order.", "The remaining notes are on the crystal's structure and ground state.", "The ground state's moments on plutonium are the spins alone, without the orbital moments that spin–orbit coupling brings. The real moments on plutonium, and their order, may be quite different, or they may vanish.", "The magnetic order is undecided, since the lowest states are too close to rank with confidence.", "The gap depends on the order: in r²SCAN+rVV10 and on the same k-points, another state, with a net moment of 5.0 μB per formula unit, has a gap that is 0.08 eV narrower.", "In its magnetic order, a distortion strains the crystal by up to 0.2% and shifts atoms by up to 0.02 Å, which is averaged out in the structure that is given.", "The ground state's band edges weren't searched for again with spin–orbit coupling, so its gap with that may be too wide."]}, "run_times": {"this_property": ["HSE06 single point with band energies, 2 runs (20 atoms, 8 k-points, bands at 5 k-points, spin-polarised): 34 to 38 min each on 32 vCPUs (Intel Xeon).", "PBEsol+U single point, 2 runs (20 atoms, 4 k-points, spin-polarised): 43 s to 3.1 min each on 4 vCPUs (Intel Xeon).", "PBEsol+U search for the lowest filling of the orbitals (20 atoms, 4 k-points, spin-polarised, light settings): 9.1 min on 4 vCPUs (Intel Xeon).", "r²SCAN+rVV10 single point with independent-particle optics, 2 runs (20 atoms, 60 k-points, spin-polarised): 18 min (1 k-point for the optics, 61 empty bands) and 1.8 h (166 empty bands, k·p interpolation between the k-points) on 16 vCPUs (Intel Xeon).", "Together these used 74 vCPU-hours."]}}